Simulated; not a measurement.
{"formula": "RhZn15", "space_group": "P-6m2", "property": "relaxed structure and formation energy", "method": {"name": "r²SCAN", "program": "dft", "known_error": "On alloys and other crystals with few anions or none in our tests, it missed measured formation enthalpies by 0.05 eV per atom and volumes by 1.5% on average. Its competing phases and elements may have used any of our builds. Put on one zero, their energies agreed within 0.13 meV per atom in nine of ten, but about one magnetic run in fifty ended in another state."}, "notes": ["A learned potential took the relaxation's first steps, and DFT finished it. No distortion of lower symmetry was looked for, except any that an order of spins or orbitals brings, so the crystal may be unstable against one.", "The hull is built from a list of measured and predicted phases of these elements, in the same method. Most of those were relaxed by a learned potential and then loosely by DFT, which in a few left the potential's cell as it was.", "In our tests the cohesive energies of 22 transition metals missed by 0.4 eV per atom on average, and a compound carries its elements' errors in proportion.", "The states at the Fermi level are averaged over about 0.1 eV.", "A label such as Zn1 counts that element's sites, in the structure's order.", "The formation energy is relative to fcc Rh and hcp Zn.", "Our list of phases has no other structure of this formula, so none was compared."], "values": {"formation_energy_eV_per_atom": -0.108, "energy_above_hull_meV_per_atom": 18, "cohesive_energy_eV_per_atom": 1.83, "band_gap_eV": 0.0, "states_at_fermi_level_per_eV_per_atom": 0.2, "unenhanced_sommerfeld_coefficient_mJ_per_K2_per_mol_of_atoms": 0.47, "density_g_per_cm3": 8.1, "volume_Å3_per_atom": 13.88, "magnetic_order": "none", "dimensions_of_bonding": 3, "is_polar": false, "nearest_neighbours_Å": {"Zn–Zn": 2.63, "Rh–Zn": 2.64}, "neighbours": {"Rh": "12 Zn (6 at 2.64 and 6 at 2.73 Å) [anticuboctahedron]", "Zn1": "12 Zn (6 at 2.67 and 6 at 2.73 Å) [anticuboctahedron]", "Zn2": "12 Zn (3 at 2.63, 3 at 2.69 and 6 at 2.74 Å) [anticuboctahedron]", "Zn3": "10 Zn at 2.66 to 2.77 Å and 2 Rh at 2.73 Å [anticuboctahedron]", "Zn4": "12 Zn at 2.63 to 2.76 Å [anticuboctahedron]", "Zn5": "1 Rh at 2.64 Å and 11 Zn at 2.66 to 2.75 Å [anticuboctahedron]"}, "lowest_mixture_of_other_formulas": [{"formula": "RhZn13", "space_group": "C2/m", "share_of_atoms": 0.875, "formation_energy_eV_per_atom": -0.144, "structure_is_from": "the Materials Project"}, {"formula": "Zn", "share_of_atoms": 0.125}], "energy_above_that_mixture_meV_per_atom": 18}, "structure": {"cell": {"a": 5.468, "c": 8.575}, "sites": [["Rh", "1a", 0, 0, 0], ["Zn", "1b", 0, 0, 0.5], ["Zn", "2h", "1/3", "2/3", 0.2558], ["Zn", "3j", 0.4977, 0.5023, 0], ["Zn", "3k", 0.5016, 0.4984, 0.5], ["Zn", "6n", 0.8345, 0.1655, 0.2475]], "relaxed_in": "r²SCAN", "before_relaxation": {"source": "a calculated one from the Alexandria database", "space_group": "P-6m2", "cell": {"a": 5.427, "c": 9.212}, "sites": [["Rh", "1a", 0, 0, 0], ["Zn", "1b", 0, 0, 0.5], ["Zn", "2h", "1/3", "2/3", 0.26], ["Zn", "3j", 0.4978, 0.5022, 0], ["Zn", "3k", 0.5021, 0.4979, 0.5], ["Zn", "6n", 0.8341, 0.1659, 0.2427]]}}, "notes_on_the_results": {"notes": ["The relaxed crystal is itself among the listed phases, one from Alexandria.", "No lower state came from starting with parallel or opposed spins."]}, "run_times": {"relaxation_and_ground_state": ["The learned potential PET-MAD, first guess at the structure, which DFT may not use (16 atoms): 11 s on 4 vCPUs (AMD EPYC).", "r²SCAN single point, 6 runs (16 atoms): from 17 s (196 k-points, light settings) to 31 s (196 k-points, spin-polarised, light settings) on 4 vCPUs (AMD EPYC), summing to 2.3 min.", "r²SCAN single point, 4 runs: from 17 s (16 atoms, 1,152 k-points) to 28 s (32 atoms, 96 k-points, spin-polarised, light settings) on 16 vCPUs (AMD EPYC), summing to 90 s.", "r²SCAN relaxation (16 atoms, 245 k-points, 6 steps): 12 s on 16 vCPUs (AMD EPYC).", "r²SCAN single point with band energies (16 atoms, 245 k-points, bands at 95 k-points): 16 s on 16 vCPUs (AMD EPYC).", "Together these used 42 vCPU-minutes."]}}